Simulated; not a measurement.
{"material": "amorphous Sb₂₀Te₈₀", "nominal_atomic_percent": {"Sb": 20.0, "Te": 80.0}, "how_its_cells_were_made": "A learned potential (a NEP) cooled 6 melts of about 100 atoms (starting temperature 1200 K) at 0.7 to 2.1 K/ps, under 0.3 GPa, and another, PET-MAD, annealed them. VASP, in r²SCAN+rVV10 without spin, then relaxed each glass's atoms and volume at 0 K. The melts were cooled under a load, which was chosen to bring six trial glasses near their measured densities. So fast a quench leaves more disorder than a real glass has, and the composition may really crystallise or unmix.", "remarks": ["Some of these results are doubtful; see the notes after them."], "cell": "Number 3 of 5. One cell's values scatter about the glass's.", "atoms_in_the_cell": {"Sb": 20, "Te": 80}, "structure": {"method": "A learned potential's quench, last relaxed in r²SCAN+rVV10 by our DFT code.", "cubic_cell_side_angstrom": 15.24, "positions_angstrom": {"Sb": [[10.45, 12.05, 8.29], [0.8, 10.05, 9.92], [1.5, 14.31, 9.13], [13.33, 0.61, 1.38], [9.26, 1.63, 9.22], [7.09, 2.76, 0.32], [11.91, 7.89, 13.04], [3.85, 14.34, 1.41], [14.21, 4.34, 2.97], [13.35, 0.57, 8.64], [4.48, 5.7, 10.37], [1.54, 10.8, 5.93], [12.05, 4.51, 9.14], [0.92, 5.28, 15.12], [4.71, 6.94, 0.79], [4.42, 0.45, 11.19], [5.74, 10.68, 4.29], [13.88, 10.1, 0.7], [5.09, 9.12, 8.47], [10.92, 12.48, 13.72]], "Te": [[0.21, 14.5, 6.64], [4.69, 8.9, 14.01], [0.99, 7.96, 14.25], [2.0, 1.59, 6.07], [2.2, 7.91, 1.7], [4.34, 2.5, 14.38], [13.2, 7.26, 0.92], [11.36, 7.6, 3.08], [4.82, 13.0, 5.75], [7.93, 3.35, 11.44], [13.53, 10.83, 13.18], [12.12, 5.37, 4.63], [7.93, 5.41, 15.16], [10.44, 8.97, 10.67], [9.46, 4.06, 1.95], [11.83, 3.5, 0.58], [10.15, 1.22, 14.48], [6.7, 6.4, 4.2], [14.73, 10.26, 4.04], [3.44, 5.06, 13.76], [13.82, 3.26, 7.29], [0.77, 14.4, 14.26], [1.25, 11.9, 12.78], [6.35, 6.55, 8.45], [2.5, 13.02, 4.27], [2.98, 5.49, 4.16], [1.58, 1.74, 3.29], [7.32, 12.45, 8.41], [13.2, 9.07, 6.62], [10.85, 14.7, 7.22], [7.34, 3.13, 4.79], [5.03, 14.19, 14.09], [6.7, 7.43, 12.59], [3.88, 11.53, 1.9], [14.86, 5.09, 10.71], [0.47, 2.06, 9.64], [12.7, 12.49, 4.05], [8.91, 10.41, 13.03], [7.74, 12.39, 2.48], [6.71, 10.5, 10.33], [9.63, 3.8, 7.55], [3.53, 8.94, 5.1], [10.96, 1.77, 4.28], [3.89, 12.74, 11.86], [10.99, 5.23, 12.51], [14.57, 3.76, 13.27], [2.89, 11.77, 8.91], [6.93, 0.96, 6.48], [14.46, 7.7, 11.63], [8.88, 6.1, 10.81], [8.48, 14.15, 14.28], [13.92, 1.74, 4.16], [13.51, 11.63, 8.62], [5.7, 3.01, 9.82], [4.02, 4.01, 6.34], [8.44, 14.05, 5.62], [6.29, 10.96, 0.35], [6.41, 14.89, 2.52], [7.71, 9.86, 6.5], [5.47, 2.84, 2.67], [11.74, 2.06, 10.66], [6.75, 8.54, 2.34], [12.6, 0.04, 13.83], [0.46, 1.97, 0.39], [14.96, 13.42, 1.52], [13.67, 13.62, 10.65], [7.68, 13.81, 11.6], [3.96, 0.26, 8.39], [11.31, 7.68, 8.19], [9.69, 8.88, 15.21], [1.85, 1.43, 12.05], [8.88, 7.38, 5.58], [10.86, 14.73, 2.8], [0.36, 5.8, 4.98], [0.47, 8.26, 7.64], [10.49, 11.24, 5.4], [11.2, 10.75, 1.53], [3.21, 8.5, 10.67], [10.6, 13.68, 11.09], [2.45, 4.93, 8.4]]}}, "density": {"method": "The volume that VASP's r²SCAN+rVV10 gave after the learned potential's quench.", "known_error": "It was about 4% under the measured density in 32 chalcogenide glasses and films.", "g_per_cm3": 5.93}, "thermal_conductivity": {"method": "Calculated by the harmonic theory of Allen and Feldman, in r²SCAN+rVV10 without spin, by our plane-wave PAW DFT code. That relaxed the cell's atoms again at its volume, to 0.003 eV/Å, and found its force constants by perturbation theory, at 300 eV and Γ. They were interpolated to 4×4×4 wavevectors. The long-ranged forces of the Born charges are left out in this cell, where the filled and empty levels at that k-point, which may be a defect's, lie within 0.5 eV, and the levels there are smeared by 0.05 eV. A mode's diffusivity sums its couplings to the others by the heat flux, and we gave that sum's delta function a Gaussian's standard deviation of 0.25 meV, which is four spacings of the lower half of the modes. The modes have Bose–Einstein statistics, and the structure is frozen at every temperature. Anharmonicity, the long free paths of sound waves, any electrons' heat and a film's interfaces are left out.", "known_error": "It usually reads low, and it failed its check on changes. For about 35 chalcogenide glasses and films at room temperature, it gave a median of about 0.75 of the measured value, and 0.6 to 1.15 for eight in ten. Most bulk selenides read about 0.7, as did Ge₂Sb₂Te₅, the best-measured film, while one laboratory's films and two Te-rich glasses mostly read high. It followed the changes among bulk Ge–Ga–Se glasses, but among like tellurides it did worse than assuming none. Other temperatures are unchecked, and many such glasses soften or crystallise below 600 K.", "cautions": ["Some of these results are doubtful; see the notes after them."], "at_300_k_w_per_m_k": 0.164, "along_x_y_and_z_at_300_k_w_per_m_k": [0.16, 0.162, 0.17], "by_temperature_w_per_m_k": {"100 K": 0.154, "150 K": 0.16, "200 K": 0.162, "250 K": 0.163, "300 K": 0.164, "400 K": 0.165, "500 K": 0.165, "600 K": 0.165}, "notes_on_the_results": {"cautions": ["In this cell, some interpolated modes away from Γ are imaginary, and are left out."]}}, "notes_on_the_results": {"remarks": ["3 of the 6 melts showed Bragg peaks at first, and ended amorphous only when cooled again, faster.", "1 of the 6 melts ended with crystallites or stacked layers, and is left out."]}, "run_times": ["r²SCAN+rVV10 relaxation, perturbation theory and Allen–Feldman sums in our DFT code (100 atoms): 3,864 s on 16 vCPUs (AMD EPYC)."]}